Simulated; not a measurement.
{"formula": "Ti2CrB2", "space_group": "P4/mbm", "property": "plasma frequency and Fermi velocity", "method": {"name": "r²SCAN", "program": "The DFT code and BoltzTraP2 26.3.1", "known_error": "In our tests on 28 metals, its plasma frequencies missed the measured ones by 13% in the median and were mostly too high, most of all in the magnets Fe and FeSn, at 1.7 and 2.6 times the measured."}, "notes": ["BoltzTraP2 interpolated the bands from 100 irreducible k-points. The sums over the Fermi surface are at 300 K, without spin–orbit coupling. The plasma frequency is Drude's, unscreened. All electrons are taken to have one mean free path λ, which isn't calculated. Correlations that make electrons heavier are left out.", "These are the figures of the magnetic order that is given, and can change much with that order.", "The remaining notes are on the crystal's structure and ground state.", "r²SCAN puts the magnetic metals Cr, Fe and Co too low in energy beside many of their compounds, so one that has been made can seem unstable, most of all where that element is among its competing phases.", "r²SCAN can give a metal moments that are too large, or that the real one lacks, and can choose the wrong order."], "values": {"plasma_frequency_eV": 2.74, "rms_fermi_velocity_1e5_m_per_s": 2.74, "resistivity_times_mean_free_path_1e-16_ohm_m2": 19.6, "lowest_plasma_frequency_eV": 2.5, "highest_plasma_frequency_eV": 2.85, "resistivity_times_mean_free_path_along_best_axis_1e-16_ohm_m2": 17.4, "resistivity_times_mean_free_path_along_worst_axis_1e-16_ohm_m2": 26.4}, "structure": {"cell": {"a": 5.84, "c": 3.152}, "sites": [["Ti", "4g", 0.181, 0.681, 0], ["Cr", "2b", 0, 0, 0.5], ["B", "4h", 0.3909, 0.8909, 0.5]], "relaxed_in": "r²SCAN", "starting_structure": "a calculated one, made by putting other elements into a structure from the Materials Project or the Crystallography Open Database and relaxing it with the learned potential PET-OMat"}, "ground_state": {"method": "r²SCAN", "program": "dft", "energy_above_hull_meV_per_atom": 42, "magnetic_order": "antiferromagnetic"}, "notes_on_the_results": {"notes": ["The plasma frequency is 2.85 eV in the ab plane and 2.50 along c, with a root mean square of 2.74. On their own k-mesh, these sums have 0.41 states per eV and atom at the Fermi level.", "The resistivity times λ is 17.4 × 10⁻¹⁶ Ω m² in the ab plane and 26.4 along c, with a harmonic mean of 19.6."]}, "run_times": {"this_property": ["r²SCAN single point with band energies, 3 runs (20 atoms, 392 k-points, spin-polarised): from 22 s (bands at 45 k-points) to 62 s (bands at 320 k-points) on 16 vCPUs (AMD EPYC), summing to 1.9 min.", "BoltzTraP2, band interpolation and Boltzmann transport, 2 runs (20 atoms, 18 bands): 6 s (45 irreducible k-points) and 6 s (100 irreducible k-points) on 4 vCPUs (AMD EPYC).", "Together these used 31 vCPU-minutes."]}}